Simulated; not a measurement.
{"formula": "Mn3Te8", "space_group": "R-3", "property": "electric field gradients and quadrupole couplings", "method": {"name": "r²SCAN+rVV10", "program": "dft", "known_error": "In our tests on 74 crystals, none a known magnet or with a U, 83 quadrupole couplings lay typically 10% from the measured ones, but small ones can be far off, and in four salts with nearly degenerate d orbitals Fe's Mössbauer splittings were mostly 1.6 to 3 times too large."}, "notes": ["The gradients are for atoms at rest. Vzz is the tensor's principal value of largest size. A coupling is the size of eQVzz/h, for the isotope's tabulated quadrupole moment Q (Stone, IAEA, INDC(NDS)-0833, 2021). A site's number counts its element's sites in the structure's order.", "Spin–orbit coupling is left out, which can move the gradients at and beside Te. In our tests it moved some heavy elements' by next to nothing, and Bi's in Bi₂Se₃ by over half.", "The gradients are those of the magnetic state, whose order, uneven filling of the orbitals or slight distortion can give a site a gradient or an asymmetry that the structure's symmetry forbids. Where it makes a site's atoms differ, the largest is given. An NQR line leaves out the hyperfine field of that order, which would split it.", "The remaining notes are on the crystal's structure and ground state.", "r²SCAN+rVV10 can give a metal moments that are too large, or that the real one lacks, and can choose the wrong order."], "caution": "Some of these results are doubtful; see the notes after them.", "values": {"sites": {"Mn": {"Vzz_1e21_V_per_m2": 1.14, "asymmetry": 0.4, "Vzz_axis": "at 81° to its shortest bond (to Te)", "isotope": "55Mn", "quadrupole_coupling_size_MHz": 9.12, "highest_NQR_line_MHz": 2.65}, "Te1": {"Vzz_1e21_V_per_m2": 55.7, "asymmetry": 0.0}, "Te2": {"Vzz_1e21_V_per_m2": 55.7, "asymmetry": 0.36}}}, "structure": {"cell": {"a": 9.706, "c": 11.46}, "sites": [["Mn", "9d", 0.5, 0, 0.5], ["Te", "6c", 0, 0, 0.1205], ["Te", "18f", -0.0131, 0.2398, 0.623]], "relaxed_in": "r²SCAN+rVV10", "starting_structure": "a calculated one from the Alexandria database"}, "ground_state": {"method": "r²SCAN+rVV10", "program": "dft", "energy_above_hull_meV_per_atom": 40, "magnetic_order": "ferromagnetic"}, "notes_on_the_results": {"notes": ["By Löwdin's projections, Mn's d orbitals hold 5.39 electrons, and dxy + dx²−y² − (dxz + dyz)/2 − dz² is +0.03, with z along the axis of Vzz. These counts move charge from anions to cations, so they compare only between sites with like neighbours, and to about 0.03 electron. A positive imbalance makes Vzz more positive, but uneven p orbitals, which aren't counted, often outweigh it.", "At Te1 and Te2, a coarser mesh of k-points may change the gradient by up to a quarter, or by 0.04 × 10²¹ V/m² where it is small."]}, "run_times": {"this_property": ["r²SCAN+rVV10 single point with electric field gradients, 2 runs (11 atoms, spin-polarised): 40 s (275 k-points) and 1.8 min (648 k-points) on 16 vCPUs (Intel Xeon).", "r²SCAN+rVV10 single point (11 atoms, 432 k-points, spin-polarised): 44 s on 16 vCPUs (AMD EPYC).", "Together these used 51 vCPU-minutes."]}}